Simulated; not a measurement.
{"series": "Ions by the loss of cod from Ru(acac)ₙ(cod), in the gas", "what_changes": "the number of acac ligands, n", "about": "These values are gathered from the members' own records, and the series may have further members that aren't given here. A pair of members is compared in the methods that have both. The methods disagree on it if two put it in opposite orders, each by more than any stated margin, and it's otherwise too close to tell if one is within that margin. Signs are counted likewise. A percentage is null where the mean size is within the margin. Agreement between methods doesn't show that they're right.", "quantities": [{"quantity": "the threshold at 0 K of dissociative ionisation, in eV", "methods_and_checks": ["A threshold is the least energy that an electron has to bring for the parts at rest, with no barrier or resonance calculated, and a negative one means that the step gives out energy. Single points in PySCF, in a triple-zeta basis with diffuse functions (quadruple zeta for CCSD(T)), on ωB97X-D3(BJ) structures, with a shared spin–orbit shift and, unless the value is vertical, zero-point energy. A member may never have been made. Each ion has the lowest form that any start reached. Other isomers weren't searched for, and may lie lower. The check that follows covers only the members that are marked as within it. On 16 measured thresholds of dissociative ionisation (of halomethanes, three hydrides and three carbonyls), ωB97M-V is off by a mean of 0.25 eV (2.1%), which passes the limit of 3% that was set beforehand, as do its trends."], "members": [{"member": "e⁻ + Ru(cod) → Ru⁺ + cod + 2 e⁻", "note": "ωB97M-V lies 0.54 eV outside the other functionals' range for this value, so the main value is unsure. In smaller compounds of transition metals where it did so, CCSD(T) usually lay towards the others. One determinant may give only part of the spin–orbit lowering of the free Ru⁺, so thresholds that produce it may be too high.", "ωB97M-V": 9.77, "PBE0-D3(BJ)": 10.31, "r²SCAN-D4": 10.81, "B2GP-PLYP-D3(BJ)": 10.58}, {"member": "e⁻ + Ru(acac)(cod) → Ru(acac)⁺ + cod + 2 e⁻", "ωB97M-V": 10.22, "PBE0-D3(BJ)": 10.35, "r²SCAN-D4": 10.58, "B2GP-PLYP-D3(BJ)": 10.72}, {"member": "e⁻ + Ru(acac)2(cod) → Ru(acac)2⁺ + cod + 2 e⁻", "note": "In PBE0-D3(BJ) and r²SCAN-D4, Ru(acac)2⁺ slid away from the electronic state that it started in.", "ωB97M-V": 8.8, "PBE0-D3(BJ)": 8.43, "r²SCAN-D4": 8.57, "B2GP-PLYP-D3(BJ)": 8.99}], "agreement": {"margin": 0.05, "all methods": {"on_each_member's_sign": {"agree": 3, "disagree": 0}, "on_each_pair's_order": {"agree": 2, "disagree": 1}}, "PBE0-D3(BJ) against ωB97M-V": {"on_each_member's_sign": {"agree": 3, "disagree": 0}, "on_each_pair's_order": {"agree": 2, "disagree": 0, "too_close_to_tell": 1}, "mean_difference": 0.1, "mean_absolute_difference_as_percent_of_the_mean_size": 3.6, "mean_absolute_difference_in_changes_between_members_as_percent_of_their_mean_size": 64.1}, "r²SCAN-D4 against ωB97M-V": {"on_each_member's_sign": {"agree": 3, "disagree": 0}, "on_each_pair's_order": {"agree": 2, "disagree": 1}, "mean_difference": 0.39, "mean_absolute_difference_as_percent_of_the_mean_size": 5.7, "mean_absolute_difference_in_changes_between_members_as_percent_of_their_mean_size": 89.4}, "B2GP-PLYP-D3(BJ) against ωB97M-V": {"on_each_member's_sign": {"agree": 3, "disagree": 0}, "on_each_pair's_order": {"agree": 3, "disagree": 0}, "mean_difference": 0.5, "mean_absolute_difference_as_percent_of_the_mean_size": 5.2, "mean_absolute_difference_in_changes_between_members_as_percent_of_their_mean_size": 43.7}}}, {"quantity": "the threshold at 0 K of dissociative attachment, with the electron on what remains, in eV", "methods_and_checks": ["A threshold is the least energy that an electron has to bring for the parts at rest, with no barrier or resonance calculated, and a negative one means that the step gives out energy. Single points in PySCF, in a triple-zeta basis with diffuse functions (quadruple zeta for CCSD(T)), on ωB97X-D3(BJ) structures, with a shared spin–orbit shift and, unless the value is vertical, zero-point energy. A member may never have been made. Each ion has the lowest form that any start reached. Other isomers weren't searched for, and may lie lower. Thresholds of attachment aren't checked against measurements."], "members": [{"member": "e⁻ + Ru(cod) → Ru⁻ + cod", "note": "One determinant may give only part of the spin–orbit lowering of the free Ru⁻, so thresholds that produce it may be too high.", "ωB97M-V": 1.95, "PBE0-D3(BJ)": 2.23, "r²SCAN-D4": 2.45, "B2GP-PLYP-D3(BJ)": 2.56}, {"member": "e⁻ + Ru(acac)(cod) → Ru(acac)⁻ + cod", "ωB97M-V": 3.14, "PBE0-D3(BJ)": 3.25, "r²SCAN-D4": 3.39, "B2GP-PLYP-D3(BJ)": 3.54}, {"member": "e⁻ + Ru(acac)2(cod) → Ru(acac)2⁻ + cod", "ωB97M-V": 1.28, "PBE0-D3(BJ)": 1.13, "r²SCAN-D4": 1.3, "B2GP-PLYP-D3(BJ)": 1.24}], "agreement": {"margin": 0.05, "all methods": {"on_each_member's_sign": {"agree": 3, "disagree": 0}, "on_each_pair's_order": {"agree": 3, "disagree": 0}}, "PBE0-D3(BJ) against ωB97M-V": {"on_each_member's_sign": {"agree": 3, "disagree": 0}, "on_each_pair's_order": {"agree": 3, "disagree": 0}, "mean_difference": 0.08, "mean_absolute_difference_as_percent_of_the_mean_size": 8.5, "mean_absolute_difference_in_changes_between_members_as_percent_of_their_mean_size": 23.1}, "r²SCAN-D4 against ωB97M-V": {"on_each_member's_sign": {"agree": 3, "disagree": 0}, "on_each_pair's_order": {"agree": 3, "disagree": 0}, "mean_difference": 0.257, "mean_absolute_difference_as_percent_of_the_mean_size": 12.1, "mean_absolute_difference_in_changes_between_members_as_percent_of_their_mean_size": 25.8}, "B2GP-PLYP-D3(BJ) against ωB97M-V": {"on_each_member's_sign": {"agree": 3, "disagree": 0}, "on_each_pair's_order": {"agree": 3, "disagree": 0}, "mean_difference": 0.323, "mean_absolute_difference_as_percent_of_the_mean_size": 16.5, "mean_absolute_difference_in_changes_between_members_as_percent_of_their_mean_size": 34.9}}}]}